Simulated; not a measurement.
{"formula": "Na2BaSnS4", "space_group": "I-42m", "property": "effective masses", "method": {"name": "r²SCAN+rVV10 without spin–orbit coupling or phonons, as the bare bands' conductivity masses, averaged over each edge's carriers at 300 K", "program": "The DFT code and BoltzTraP2 26.3.1", "known_error": "In our tests against HSE06 with spin–orbit coupling, r²SCAN's mean masses were 8% off for the electrons of 12 semiconductors and 13% off for the holes of nine, which were mostly too light."}, "notes": ["A carrier's mass is the harmonic mean over directions.", "The distance to the next band is the least at one k-point, among the states within 0.1 eV of the edge.", "Coordinates of k are in the reciprocal axes of the conventional cell.", "The remaining notes are on the crystal's structure and ground state.", "The gap in r²SCAN+rVV10 is typically 20 to 30% too narrow, by our tests."], "caution": "Some of these results are doubtful; see the notes after them.", "values": {"electron_mass_mₑ": 0.45, "electron_masses_by_direction_mₑ": {"in the ab plane": 0.44, "along c": 0.47}, "electron_density_of_states_mass_mₑ": 0.42, "effective_density_of_conduction_states_at_300_K_per_cm3": 6.8e+18, "conduction_bottom_at": "Γ", "distance_to_the_next_conduction_band_eV": 0.85, "hole_mass_mₑ": 1.5, "hole_masses_by_direction_mₑ": {"in the ab plane": 1.3, "along c": 2.0}, "hole_density_of_states_mass_mₑ": 1.6, "effective_density_of_valence_states_at_300_K_per_cm3": 5.3e+19, "valence_top_at": "zone-boundary point k = (0, 0, 1)", "distance_to_the_next_valence_band_eV": 0.17}, "structure": {"cell": {"a": 7.229, "c": 7.995}, "sites": [["Na", "4d", 0, 0.5, 0.25], ["Ba", "2a", 0, 0, 0], ["Sn", "2b", 0, 0, 0.5], ["S", "8i", 0.1947, 0.1947, 0.3325]], "relaxed_in": "r²SCAN+rVV10", "starting_structure": "a calculated one, made by putting other elements into a structure from the Materials Project or the Crystallography Open Database and relaxing it with the learned potential PET-OMat"}, "ground_state": {"method": "r²SCAN+rVV10", "program": "dft", "energy_above_hull_meV_per_atom": 13, "magnetic_order": "none"}, "notes_on_the_results": {"notes": ["HSE06 puts the valence top at Γ, so the holes' masses may differ from these.", "The remaining notes are on the crystal's structure and ground state.", "The crystal lies 13 meV per atom above another structure of this formula, one from our own calculations in space group I-42d."]}, "run_times": {"this_property": ["r²SCAN+rVV10 single point with band energies, 2 runs (8 atoms, 75 k-points): 8 s (bands at 19 k-points) and 11 s (bands at 36 k-points) on 4 vCPUs.", "r²SCAN+rVV10 single point with band energies, 4 runs (8 atoms, 75 k-points): from 9 s (bands at 143 k-points) to 13 s (bands at 320 k-points) on 16 vCPUs (AMD EPYC), summing to 42 s.", "BoltzTraP2, band interpolation and Boltzmann transport (8 atoms, 4 bands, 257 irreducible k-points): 11 s on 4 vCPUs (Intel Xeon).", "Together these used 13 vCPU-minutes."]}}